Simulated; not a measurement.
{"formula": "Sr3Ni4Cu4", "space_group": "I-43m", "property": "relaxed structure and formation energy", "method": {"name": "r²SCAN", "program": "dft", "known_error": "On alloys and other crystals with few anions or none in our tests, it missed measured formation enthalpies by 0.05 eV per atom and volumes by 1.5% on average. Its competing phases and elements may have used any of our builds. Put on one zero, their energies agreed within 0.13 meV per atom in nine of ten, but about one magnetic run in fifty ended in another state."}, "notes": ["A learned potential took the relaxation's first steps, and DFT finished it. No distortion of lower symmetry was looked for, except any that an order of spins or orbitals brings, so the crystal may be unstable against one.", "The hull is built from a list of measured and predicted phases of these elements, in the same method. Most of those were relaxed by a learned potential and then loosely by DFT, which in a few left the potential's cell as it was.", "In our tests the cohesive energies of 22 transition metals missed by 0.4 eV per atom on average, and a compound carries its elements' errors in proportion.", "The formation energy is relative to fcc Sr (ferromagnetic in r²SCAN, unlike the real metal; the moments lower that metal by about 8 meV per Sr atom), ferromagnetic fcc Ni and fcc Cu.", "Our list of phases has no other structure of this formula, so none was compared."], "caution": "Some of these results are doubtful; see the notes after them.", "values": {"formation_energy_eV_per_atom": -0.004, "energy_above_hull_meV_per_atom": 46, "cohesive_energy_eV_per_atom": 3.6, "band_gap_eV": 0.0, "states_at_fermi_level_per_eV_per_atom": 0.16, "unenhanced_sommerfeld_coefficient_mJ_per_K2_per_mol_of_atoms": 0.38, "density_g_per_cm3": 6.19, "volume_Å3_per_atom": 18.32, "magnetic_order": "none", "dimensions_of_bonding": 3, "is_polar": false, "nearest_neighbours_Å": {"Ni–Cu": 2.39, "Sr–Cu": 3.04}, "neighbours": {"Sr": "8 Cu (4 at 3.04 and 4 at 3.48 Å), 4 Ni at 3.09 Å and 4 Sr at 3.69 Å", "Ni": "4 Cu (1 at 2.39 and 3 at 2.47 Å), 3 Ni at 2.41 Å and 3 Sr at 3.09 Å", "Cu": "4 Ni (1 at 2.39 and 3 at 2.47 Å) and 6 Sr (3 at 3.04 and 3 at 3.48 Å)"}, "shortest_distances_of_other_pairs_Å": {"Cu–Cu": 3.85}, "lowest_mixture_of_other_formulas": [{"formula": "Sr2Ni3", "space_group": "P-3m1", "share_of_atoms": 0.565, "formation_energy_eV_per_atom": -0.048, "structure_is_from": "OQMD"}, {"formula": "SrNiCu12", "space_group": "Fm-3c", "share_of_atoms": 0.347, "formation_energy_eV_per_atom": -0.049, "structure_is_by_analogy": true}, {"formula": "SrCu3", "space_group": "R-3m", "share_of_atoms": 0.088, "formation_energy_eV_per_atom": -0.062, "structure_is_from": "OQMD"}], "energy_above_that_mixture_meV_per_atom": 46}, "structure": {"cell": {"a": 7.387}, "sites": [["Sr", "6b", 0, 0.5, 0.5], ["Ni", "8c", 0.1156, 0.1156, 0.1156], ["Cu", "8c", 0.3022, 0.3022, 0.3022]], "relaxed_in": "r²SCAN", "before_relaxation": {"source": "a calculated one from the Alexandria database", "space_group": "I-43m", "cell": {"a": 7.468}, "sites": [["Sr", "6b", 0, 0.5, 0.5], ["Ni", "8c", 0.1158, 0.1158, 0.1158], ["Cu", "8c", 0.3018, 0.3018, 0.3018]]}}, "notes_on_the_results": {"notes": ["The states at the Fermi level are averaged over about 0.1 eV. Its bands overlap so little that this average may be what gives it most of them, so they and the Sommerfeld coefficient are only rough.", "No lower state came from starting with parallel spins.", "It has no gap, as the valence and conduction bands overlap, by at least 0.17 eV.", "Its bands, in r²SCAN, touch or overlap only slightly, and that functional can close a real gap."]}, "run_times": {"relaxation_and_ground_state": ["The learned potential PET-OMat, first guess at the structure, which DFT may not use (11 atoms): 9 s on 4 vCPUs (AMD EPYC).", "r²SCAN single point, 5 runs (11 atoms): from 9 s (6×6×6 k-mesh, light settings) to 18 s (8×8×8 k-mesh) on 4 vCPUs (AMD EPYC), summing to 74 s.", "r²SCAN relaxation (11 atoms, 6×6×6 k-mesh, 5 steps): 18 s on 4 vCPUs (AMD EPYC).", "r²SCAN single point with band energies, 2 runs (11 atoms, 6×6×6 k-mesh): 11 s (bands at 4 k-points) and 27 s (bands at 68 k-points) on 4 vCPUs (AMD EPYC).", "r²SCAN single point with band energies (11 atoms, 6×6×6 k-mesh, bands at 145 k-points): 20 s on 16 vCPUs (AMD EPYC).", "Together these used 15 vCPU-minutes."]}}